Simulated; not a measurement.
{"formula": "TiCo2Sn2", "space_group": "Pmmn", "property": "magnetic moments under pressure", "method": {"name": "r²SCAN, from cells of slightly less and more volume with the shape and atoms relaxed, at 0 K", "program": "dft", "known_error": "In our tests of r²SCAN on three strongly magnetic metals, the net moment's fall with pressure was within 12% of the measured one in two of them, but three times too small in YFe₂, and in 29 crystals whose d ln m/d ln V was 1 or more, another meta-GGA found no magnetic order in half, and typically differed by a factor of two in the rest."}, "notes": ["The values leave out spin–orbit coupling.", "The remaining notes are on the crystal's structure and ground state.", "r²SCAN puts the magnetic metals Cr, Fe and Co too low in energy beside many of their compounds, so one that has been made can seem unstable, most of all where that element is among its competing phases. r²SCAN puts grey tin, the reference for Sn, about 0.1 eV per atom too far below white tin, the metal (against the real difference in Mehl et al., arXiv:2010.07168). So a metal's formation energy can be about 0.1 eV too high for each Sn atom, as our fit to measured intermetallics also finds, with a wide scatter. That changes its energy above the hull only where elemental Sn is a competing phase.", "r²SCAN can give a metal moments that are too large, or that the real one lacks, and can choose the wrong order."], "caution": "The crystal's structure or ground state is in some doubt; see the notes after the results.", "values": {"log_moment_slope_with_log_volume": 2.68, "hydrostatic_bulk_modulus_GPa": 135}, "structure": {"origin_choice": 2, "cell": {"a": 4.249, "b": 4.263, "c": 9.064}, "sites": [["Ti", "2a", 0.25, 0.25, 0.166], ["Co", "2b", 0.25, 0.75, 0.6781], ["Co", "2b", 0.25, 0.75, 0.9991], ["Sn", "2a", 0.25, 0.25, 0.4885], ["Sn", "2a", 0.25, 0.25, 0.8298]], "relaxed_in": "r²SCAN", "starting_structure": "a calculated one from the Alexandria database"}, "ground_state": {"method": "r²SCAN", "program": "dft", "energy_above_hull_meV_per_atom": 90, "magnetic_order": "ferromagnetic", "kind_of_order_is_decided_in_this_method": false}, "notes_on_the_results": {"notes": ["With 2% less and more volume (steps of 0.02 in ln V), and the shape and atoms relaxed, in the same magnetic order, the pressure changes by +2.83 and −2.55 GPa, which is a bulk modulus of 135 GPa. Each 1% of volume changes a by 0.35%, b by 0.31% and c by 0.35%.", "The integral of the spin density's size, which is 0.35 μB per atom, changes by −5.12% when squeezed and by +5.58% when stretched, so d ln m/d ln V is 2.68. The net moment changes by −0.014 and +0.013 μB per formula unit.", "The remaining notes are on the crystal's structure and ground state.", "The magnetic order is undecided, since the lowest states are too close to rank with confidence."]}, "run_times": {"this_property": ["r²SCAN relaxation in a fixed cell, 6 runs (10 atoms, 512 k-points, spin-polarised): from 31 s (4 steps) to 84 s (3 steps) on 16 vCPUs, summing to 6.2 min."]}}